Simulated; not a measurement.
{"formula": "LaRh2GeSb", "space_group": "P4/nmm", "property": "plasma frequency and Fermi velocity", "method": {"name": "r²SCAN", "program": "The DFT code and BoltzTraP2 26.3.1", "known_error": "In our tests on 28 metals, its plasma frequencies missed the measured ones by 13% in the median and were mostly too high, most of all in the magnets Fe and FeSn, at 1.7 and 2.6 times the measured."}, "notes": ["BoltzTraP2 interpolated the bands from 1650 irreducible k-points. The sums over the Fermi surface are at 300 K, without spin–orbit coupling. The plasma frequency is Drude's, unscreened. All electrons are taken to have one mean free path λ, which isn't calculated. Correlations that make electrons heavier are left out."], "structure": {"origin_choice": 2, "cell": {"a": 4.388, "c": 10.473}, "sites": [["La", "2c", 0.25, 0.25, 0.2691], ["Rh", "2a", 0.75, 0.25, 0], ["Rh", "2c", 0.25, 0.25, 0.6126], ["Ge", "2b", 0.75, 0.25, 0.5], ["Sb", "2c", 0.25, 0.25, 0.8605]], "relaxed_in": "r²SCAN", "starting_structure": "a calculated one from the Open Quantum Materials Database"}, "values": {"plasma_frequency_eV": 3.62, "rms_fermi_velocity_1e5_m_per_s": 4.36, "resistivity_times_mean_free_path_1e-16_ohm_m2": 17.6, "lowest_plasma_frequency_eV": 1.92, "highest_plasma_frequency_eV": 4.22, "resistivity_times_mean_free_path_along_best_axis_1e-16_ohm_m2": 13.1, "resistivity_times_mean_free_path_along_worst_axis_1e-16_ohm_m2": 58.2}, "ground_state": {"method": "r²SCAN", "program": "dft", "energy_above_hull_meV_per_atom": 19, "magnetic_order": "none"}, "notes_on_the_results": {"notes": ["The plasma frequency is 4.22 eV in the ab plane and 1.92 along c, with a root mean square of 3.62. On their own k-mesh, these sums have 0.53 states per eV and atom at the Fermi level.", "The resistivity times λ is 13.1 × 10⁻¹⁶ Ω m² in the ab plane and 58.2 along c, with a harmonic mean of 17.6."]}, "run_times": {"this_property": ["r²SCAN single point with band energies (10 atoms, 256 k-points, bands at 50 k-points): 25 s on 4 vCPUs (AMD EPYC).", "r²SCAN single point with band energies, 9 runs (10 atoms, 256 k-points): from 10 s (bands at 115 k-points) to 37 s (bands at 825 k-points) on 16 vCPUs, summing to 3.5 min.", "BoltzTraP2, band interpolation and Boltzmann transport, 5 runs (10 atoms, 8 bands): from 4 s (50 irreducible k-points) to 17 s (1,650 irreducible k-points) on 4 vCPUs (Intel Xeon), summing to 35 s.", "Together these used 60 vCPU-minutes."]}}